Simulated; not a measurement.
{"formula": "CoUS3", "space_group": "Pnma", "property": "infrared spectrum", "method": {"name": "PBEsol+U (U = 3.32 eV on Co and 4 eV on uranium), from the harmonic vibrations at Γ and the Born charges", "program": "dft", "known_error": "In our tests of r²SCAN on 200 measured infrared and Raman lines of 41 crystals, half of the frequencies were within 1.6% and nine in ten within 7%, soft ones worst, but no intensity was compared with a measurement; none of those tests was on a magnet or was in PBEsol+U."}, "notes": ["By symmetry, the optical modes are 7Ag + 5B1g + 7B2g + 5B3g, seen in Raman spectra alone; 9B1u + 7B2u + 9B3u, seen in infrared spectra alone; and 8Au, seen in neither.", "Only a few kinds of bond are examined in naming a mode's motion, so it may also stretch others.", "The lines are at their harmonic, transverse frequencies. Stability away from Γ wasn't calculated. Intensities are areas, averaged over directions and for a mole of the formula as it's written. A relative one has the largest as 100, and is null where symmetry forbids the line. Brackets give the direction of the field that is absorbed. Only the main shares of the kinetic energy are given.", "HSE06, or a U, can also open a gap in a crystal that is really a metal, and an insulator's response then doesn't apply to it.", "The remaining notes are on the crystal's structure and ground state.", "A partly filled 5f shell has several states in r²SCAN, and a calculation can end in one that is up to 0.1 eV per atom above the lowest, with another gap and another ranking of the magnetic orders.", "The ground state's moments on uranium are the spins alone, without the orbital moments that spin–orbit coupling brings. The real moments on uranium, and their order, may be quite different, or they may vanish.", "r²SCAN puts the filled 5f levels of uranium too high and the empty ones too low, which can close a gap, and then makes its magnetic order unreliable.", "r²SCAN can give a metal moments that are too large, or that the real one lacks, and can choose the wrong order."], "caution": "Some of these results are doubtful; see the notes after them.", "values": {"infrared_active_lines": 25, "strongest_line_cm-1": null}, "structure": {"cell": {"a": 7.027, "b": 8.642, "c": 5.943}, "sites": [["Co", "4a", 0, 0, 0], ["U", "4c", 0.1232, 0.25, 0.4375], ["S", "4c", 0.4701, 0.25, 0.6307], ["S", "8d", 0.1735, 0.5523, 0.6702]], "relaxed_in": "r²SCAN", "starting_structure": "a calculated one from the Open Quantum Materials Database"}, "ground_state": {"method": "r²SCAN", "program": "dft", "energy_above_hull_meV_per_atom": 20, "magnetic_order": "ferromagnetic"}, "notes_on_the_results": {"notes": ["In r²SCAN the gap is under 0.3 eV, so the crystal was relaxed again in PBEsol+U, with a U of 3.32 eV on Co and 4 eV on uranium. These results are for that crystal, and the structure that is given is the one from which it began. The new cell is 0.9% smaller, and its gap on the k-mesh is 0.32 eV. In PBEsol+U the gap is only 0.27 eV, under the 0.3 eV that we ask of an infrared spectrum. So the spectrum's numbers are only as calculated, and none but the number of lines counts as a value.", "The Born charges, as means over directions and each element's atoms, are 0.23 for Co, 6.12 for U and −2.12 for S. A line's dipole needn't follow from the mean Born charges, since their principal values run from −0.30 to 0.70 for Co and from −2.92 to −1.39 for S.", "The crystal has no gap in r²SCAN, and a separate run found one of 0.63 eV in HSE06. That gap is without spin–orbit coupling, which could narrow or close it.", "The remaining notes are on the crystal's structure and ground state.", "The ground state's bands, in r²SCAN, touch or overlap only slightly, and that functional can close a real gap."]}, "run_times": {"this_property": ["r²SCAN+U single point, 4 runs (20 atoms, spin-polarised): from 41 s (3×3×3 k-mesh, light settings) to 2.0 min (24 k-points) on 4 vCPUs (Intel Xeon), summing to 5.7 min.", "r²SCAN+U single point (20 atoms, 240 k-points, spin-polarised): 70 s on 16 vCPUs (AMD EPYC).", "r²SCAN+U search for the lowest filling of the orbitals, 2 runs (20 atoms, 8 k-points, spin-polarised, light settings): 46 to 67 s each on 4 vCPUs (Intel Xeon).", "r²SCAN+U relaxation (20 atoms, 120 k-points, spin-polarised, 8 steps): 3.0 min on 16 vCPUs (AMD EPYC).", "PBEsol+U single point, 4 runs (20 atoms, spin-polarised): from 40 s (16 k-points, light settings) to 74 s (24 k-points) on 4 vCPUs (Intel Xeon), summing to 3.9 min.", "PBEsol+U single point, 2 runs (20 atoms, spin-polarised): 86 s (120 k-points) and 1.9 min (128 k-points) on 16 vCPUs (Intel Xeon).", "PBEsol+U search for the lowest filling of the orbitals, 2 runs (20 atoms, 8 k-points, spin-polarised, light settings): 29 to 32 s each on 4 vCPUs (Intel Xeon).", "PBEsol+U relaxation (20 atoms, 120 k-points, spin-polarised, 8 steps): 6.7 min on 16 vCPUs (Intel Xeon).", "PBEsol+U single point with band energies, 3 runs (20 atoms, 120 k-points, spin-polarised): from 18 s (bands at 14 k-points) to 1.8 min (bands at 92 k-points) on 16 vCPUs, summing to 2.5 min.", "PBEsol+U DFPT Γ-point phonons, permittivity and Born charges with their ground state (20 atoms, 120 k-points, 960-point k-mesh for the field's response in a reduced basis, spin-polarised): 39 min on 32 vCPUs (Intel Xeon).", "Together these used 26 vCPU-hours."]}}